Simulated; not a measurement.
{"formula": "Zr4Cu3", "space_group": "I4/mmm", "property": "optical response and colour of a metal", "method": {"name": "r²SCAN", "program": "dft", "known_error": "In our tests on 21 metals, its reflectance near 633 nm missed the measured one by 4 percentage points in the median, but by 19 to 28 in copper, TiN and AuAl₂, and in an earlier test by 38 in VN."}, "notes": ["The spectrum is that of independent particles, without local fields or spin–orbit coupling. The free electrons' damping isn't calculated, but taken as 0.1 eV. The transitions between bands are smeared by 0.1 eV, and their lifetimes, which would smooth peaks and dips, are left out.", "A reflectance is a flat surface's at normal incidence, and the colour is that of its mirror reflection in daylight. They and ε are means over polarisations. The film is free-standing and has that mean ε, and the sunlight is AM1.5G. The sphere is far smaller than the wavelength, and a value for a range is a mean over photon energy. The dip is the lowest clear local minimum from 390 to 750 nm, and its place is only rough.", "r²SCAN puts the filled d bands of Cu too high, so any transitions from them begin too low, in a true metal by some tenths of an eV.", "The lowest plasmon is taken as the first energy at which ε₁ rises through zero with an ε₂ under 2, or under 5 if that zero is sharp. The strongest peak of energy loss can lie far higher. Over 8 eV ε₁ often grazes zero, so the plasmon can be many eV wide, and another zero could have counted. Its energy hasn't been tested against measurement."], "values": {"unscreened_plasma_energy_of_free_electrons_eV": 3.91, "least_unscreened_plasma_energy_over_polarisations_eV": 3.2, "polarisation_of_plasmon_and_onset": "across c", "lowest_plasmon_eV": 15.16, "interband_onset_eV": null, "reflectance_percent": {"450 nm": 58, "550 nm": 60, "633 nm": 56, "650 nm": 55}, "permittivity_at_633_nm": {"ε1": 3.4, "ε2": 27}, "dip_in_reflectance": {"wavelength_nm": 740, "reflectance_percent": 53}, "interband_ε2": {"0.5 eV": 54, "0.75 eV": 43, "1 eV": 39, "1.25 eV": 30, "1.5 eV": 24, "2 eV": 26, "3 eV": 15, "5 eV": 8.6}, "colour_CIELAB": {"L*": 81, "a*": -2, "b*": 0, "C*": 2}, "sunlight_absorbed_by_an_opaque_piece_percent": 40, "daylight_through_a_10_nm_film_percent": 17, "width_of_hyperbolic_range_eV": 0.0, "absorption_of_a_small_sphere_in_water_um2_per_um3": {"400 to 700 nm": 12, "700 to 1350 nm": 5.0}, "mean_interband_ε2_from_800_to_2500_nm": 37}, "structure": {"cell": {"a": 3.248, "c": 24.138}, "sites": [["Zr", "4e", 0, 0, 0.1586], ["Zr", "4e", 0, 0, 0.429], ["Cu", "2a", 0, 0, 0], ["Cu", "4e", 0, 0, 0.2746]], "relaxed_in": "r²SCAN", "starting_structure": "a calculated one from the Alexandria database"}, "ground_state": {"method": "r²SCAN", "program": "dft", "energy_above_hull_meV_per_atom": 30, "magnetic_order": "none"}, "notes_on_the_results": {"notes": ["The free electrons' plasma energy is 3.91 eV (4.2 across c and 3.2 along c). The plasmon is given for light polarised across c, where the crystal conducts best. That polarisation's ε₁ first rises through zero at 0.77 eV, but with an ε₂ of 42 that is too damped to count as a plasmon. The lowest zero that is sharp, or has little loss, is the plasmon at 15.16 eV.", "For light polarised across c, the ε₂ of the transitions between bands is already over 1 at 0.3 eV, the lowest energy that is looked at, so no onset is given. A clear window, in which it stays under 1 just above the plasmon, is looked for only where the plasmon lies under 5 eV.", "At 633 nm, depending on the polarisation, it reflects 53% across c and 61% along c, a contrast of 8 points.", "The absorption of a small sphere of it in water has no strong, clear peak between 0.5 and 5 eV, but rises to 61 μm² per μm³ by 5 eV. The sphere's plasmon needs ε₁ near −3.5 and a small ε₂.", "From 3.72 eV to 4.17 eV, ε₁ is negative for one polarisation and positive for another, and that is the widest of several such stretches. But to count as hyperbolic it has to be larger in size than ε₂ in both, and no such range is 0.05 eV wide. Within that stretch it comes nearest at 3.92 eV, where ε is −2.6 + 10i across c and 1.4 + 9.7i along c."]}, "run_times": {"this_property": ["r²SCAN single point with independent-particle optics (7 atoms, 484 k-points, 242-point k-mesh for the optics, 112 bands, k·p interpolation between the k-points): 57 s on 4 vCPUs (AMD EPYC)."]}}